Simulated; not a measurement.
{"formula": "YIr2B2", "space_group": "Fddd", "property": "plasma frequency and Fermi velocity", "method": {"name": "r²SCAN", "program": "The DFT code and BoltzTraP2 26.3.1", "known_error": "In our tests on 28 metals, its plasma frequencies missed the measured ones by 13% in the median and were mostly too high, most of all in the magnets Fe and FeSn, at 1.7 and 2.6 times the measured."}, "notes": ["BoltzTraP2 interpolated the bands from 636 irreducible k-points. The sums over the Fermi surface are at 300 K, without spin–orbit coupling. The plasma frequency is Drude's, unscreened. All electrons are taken to have one mean free path λ, which isn't calculated. Correlations that make electrons heavier are left out."], "values": {"plasma_frequency_eV": 4.18, "rms_fermi_velocity_1e5_m_per_s": 4.83, "resistivity_times_mean_free_path_1e-16_ohm_m2": 15.1, "lowest_plasma_frequency_eV": 3.41, "highest_plasma_frequency_eV": 5.2, "resistivity_times_mean_free_path_along_best_axis_1e-16_ohm_m2": 9.52, "resistivity_times_mean_free_path_along_worst_axis_1e-16_ohm_m2": 22.4}, "structure": {"origin_choice": 2, "cell": {"a": 5.776, "b": 9.294, "c": 10.849}, "sites": [["Y", "8a", 0.125, 0.125, 0.125], ["Ir", "16g", 0.125, 0.125, 0.4977], ["B", "16f", 0.125, 0.4447, 0.125]], "relaxed_in": "r²SCAN", "starting_structure": "a measured one from the Crystallography Open Database"}, "ground_state": {"method": "r²SCAN", "program": "dft", "energy_above_hull_meV_per_atom": 0, "magnetic_order": "none"}, "notes_on_the_results": {"notes": ["The plasma frequency is 5.20 eV along a, 3.70 along c and 3.41 along b, with a root mean square of 4.18.", "The resistivity times λ is 9.52 × 10⁻¹⁶ Ω m² along a, 20.2 along c and 22.4 along b, with a harmonic mean of 15.1."]}, "run_times": {"this_property": ["r²SCAN single point with band energies, 5 runs (10 atoms, 7×7×7 k-mesh): from 4 s (bands at 99 k-points) to 15 s (bands at 636 k-points) on 16 vCPUs, summing to 44 s.", "BoltzTraP2, band interpolation and Boltzmann transport, 3 runs (10 atoms, 4 bands): from 3 s (99 irreducible k-points) to 5 s (636 irreducible k-points) on 4 vCPUs (AMD EPYC), summing to 12 s.", "Together these used 13 vCPU-minutes."]}}